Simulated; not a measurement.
{"molecule": "SiH3(NEt2)", "what": "The cross section and rate for the ionisation of (diethylamino)silane by electrons, with its polarisability, in the gas", "formula": "C4H13NSi", "ligands": {"NEt2": "diethylamido"}, "about": "Each species is calculated as one molecule in vacuum, in its lowest form found. Molecules are chosen to fill series, and some have never been made.", "series": ["The ions of MH3(NEt2), in the gas", "The ions of Si(NEt2)X3, in the gas", "The ions of SiH3X, in the gas", "The ions of SiHₙ(NEt2), in the gas", "The ions of SiH₄₋ₙ(NEt2)ₙ, in the gas"], "method": {"structure": "The lowest form found of the neutral, a singlet, from starts that the learned potential OrbMol-v2 proposed. It was relaxed in ωB97X-D3(BJ), in PySCF.", "cross_section": "The binary-encounter-Bethe (BEB) model of Kim and Rudd (Phys. Rev. A 50, 3954), a formula with no fitted constant, on the binding and kinetic energies of Hartree–Fock orbitals from PySCF 2.15.1. Those are in def2-TZVP. The level with the largest share (99%) of the orbital that ωB97X-D3(BJ)'s ion lacks is moved to ωB97M-V's vertical ionisation energy, as is any that lies above that, and the others keep Hartree–Fock's energies, which are often too deep. The rates depend strongly on those levels, so they're rougher than the peak. It's the total over all the ions that a collision gives, but leaves out excitation followed by autoionisation. Orbitals of like energies are listed together. Atoms beyond Ne have that basis uncontracted, and SBKJC core potentials, after Huo and Kim (Chem. Phys. Lett. 319, 576). Ionisation from those cores is left out.", "on_G₀W₀'s_levels": "The same sum, on ωB97X-D3(BJ)'s orbitals in that basis, with their binding energies from PySCF's G₀W₀ (density-fitted, by analytic continuation), and with no level moved. Each estimates a band of the photoelectron spectrum, without spin–orbit coupling, though beyond about 20 eV a real band often breaks up into satellites. Levels that DFT puts deeper than 40 eV only keep DFT's energies, and are marked so. A level's make-up is Löwdin's, in the free atoms' orbitals.", "dipole_and_polarisability": "ωB97M-V without its VV10 term, in PySCF, with all electrons in x2c-TZVPPall and diffuse functions. The polarisability is the electronic part alone, from the dipole in small static fields."}, "checks_against_measurements": ["On 13 measured peak cross sections of main-group molecules (etchants, CO2 and halides of Si, Ga, Ge and Sn), BEB on Hartree–Fock's levels is off by a mean of 1.54 Å² (20.6%), and it misses the limits that were set beforehand (20% in values, 50% in their differences, and 85% of those with the right sign). Its mean signed error is -9.8%, and its largest is 3.71 Å². Its differences between related molecules are 38% off, and 10 of the 11 that are clearly not zero have the right sign. On those 13, BEB on G₀W₀'s levels is off by 22.7%, and misses the limits too. On 7 more (alcohols, oxides of nitrogen and C2H2), which are too few to judge, the two are off by 12.5% and 20.6%, or 16.1% and 19.5% with a rough value for SiMe4.", "The rates, and the cross sections away from the peak, aren't checked.", "On 240 measured photoelectron bands up to 20 eV, of 50 small closed-shell molecules with no metal (matched in order), G₀W₀ is off by a mean of 0.24 eV (1.6%) and at most 1.0 eV, which passes the limit of 3% that was set beforehand. On 58 measured first bands of closed shells, many with heavy atoms, G₀W₀ is off by a mean of 0.15 eV (1.3%) and at most 0.5 eV, which passes the limit of 3% that was set beforehand. Radicals' aren't checked.", "On 16 measured polarisabilities (of hydrides, halides, three metallocenes and OsO4), ωB97M-V is off by a mean of 0.31 Å³ (3.6%), which passes the limit of 6% that was set beforehand, as do its trends. It had no case like this one, so this counts as unchecked."], "vertical_ionisation_energy_eV": {"ωB97M-V": 8.32, "PBE0-D3(BJ)": 8.12, "r²SCAN-D4": 8.01, "B2GP-PLYP-D3(BJ)": 8.3, "CCSD(T)": 8.4}, "Hartree–Fock_orbitals_[binding_eV,kinetic_eV,electrons]": [[9.6, 41.4, 2, "moved to the ionisation energy"], [12.6, 33.8, 2], [12.8, 18.1, 4], [13.2, 32.4, 2], [13.7, 32.0, 2], [14.1, 27.7, 2], [14.4, 28.3, 2], [15.6, 28.2, 4], [15.7, 32.0, 2], [17.1, 20.7, 2], [17.6, 27.3, 2], [19.5, 22.1, 2], [21.5, 33.4, 2], [23.5, 34.8, 2], [26.5, 37.5, 2], [27.9, 36.4, 2], [32.7, 44.9, 2], [305.8, 435.9, 8], [422.6, 601.8, 2]], "BEB_cross_section_Å²": {"10 eV": 0.296, "12 eV": 0.639, "15 eV": 1.97, "20 eV": 5.68, "30 eV": 11.4, "50 eV": 16.0, "70 eV": 16.9, "100 eV": 16.4, "200 eV": 12.9, "500 eV": 7.48, "1000 eV": 4.51}, "its_peak": {"eV": 73, "Å²": 16.9}, "BEB_rate_coefficient_for_Maxwellian_electrons_m³_per_s": {"kT = 2 eV": {"value": 4.3e-16, "with_the_methods'_highest_and_lowest_ionisation_energies": [4.1e-16, 5e-16]}, "kT = 3 eV": {"value": 3.2e-15, "with_the_methods'_highest_and_lowest_ionisation_energies": [3.1e-15, 3.5e-15]}, "kT = 5 eV": {"value": 2.1e-14, "with_the_methods'_highest_and_lowest_ionisation_energies": [2.1e-14, 2.2e-14]}, "kT = 10 eV": {"value": 1.1e-13, "with_the_methods'_highest_and_lowest_ionisation_energies": [1.1e-13, 1.1e-13]}}, "on_G₀W₀'s_levels": {"G₀W₀_levels_[binding_eV,kinetic_eV,electrons,make-up]": [[8.6, 42.5, 2, "66% N 2p, 20% H 1s"], [11.9, 34.2, 2, "40% C 2p, 36% H 1s"], [12.2, 19.0, 4, "54% H 1s, 30% Si 3p"], [12.5, 32.2, 2, "43% C 2p, 39% H 1s"], [12.9, 32.4, 2, "58% C 2p, 26% H 1s"], [13.5, 28.5, 4, "51% C 2p, 39% H 1s"], [14.6, 28.8, 4, "58% C 2p, 27% H 1s"], [14.6, 32.5, 2, "55% C 2p, 20% N 2p"], [16.1, 21.2, 2, "43% C 2p, 35% H 1s"], [16.3, 27.8, 2, "55% C 2p, 21% H 1s"], [17.9, 24.6, 2, "32% H 1s, 29% C 2p"], [19.4, 31.7, 2, "29% H 1s, 22% C 2s"], [21.1, 35.7, 2, "35% C 2s, 31% H 1s"], [23.3, 38.3, 2, "42% C 2s, 26% H 1s"], [24.4, 37.5, 2, "58% C 2s, 26% H 1s"], [27.8, 45.4, 2, "41% N 2s, 28% C 2s"], [279.8, 435.5, 8, "99% C 1s", "DFT's"], [391.6, 601.4, 2, "100% N 1s", "DFT's"]], "BEB_cross_section_Å²": {"10 eV": 0.215, "12 eV": 0.54, "15 eV": 2.4, "20 eV": 6.71, "30 eV": 12.9, "50 eV": 17.7, "70 eV": 18.6, "100 eV": 17.9, "200 eV": 13.9, "500 eV": 8.05, "1000 eV": 4.85}, "its_peak": {"eV": 70, "Å²": 18.6}, "BEB_rate_coefficient_for_Maxwellian_electrons_m³_per_s": {"kT = 2 eV": 4.3e-16, "kT = 3 eV": 3.5e-15, "kT = 5 eV": 2.4e-14, "kT = 10 eV": 1.3e-13}, "agreement": "Its first level, at 8.64 eV, is 4% above ωB97M-V's vertical ionisation energy. Its peak is 10% above that on Hartree–Fock's levels, and its rate at kT = 3 eV is 11% above theirs."}, "in_ωB97M-V": {"dipole_moment_D": 1.21, "mean_polarisability_Å³": 13.0}, "atoms_in_ωB97X-D3(BJ)_Å": "Si 0.000 0.000 0.000; H 1.125 -0.484 -0.843; H -1.267 -0.687 -0.366; H -0.188 1.452 -0.309; C 1.996 1.174 2.785; C 1.724 -0.183 2.133; N 0.362 -0.359 1.639; C -0.708 -0.334 2.632; C -0.602 -1.449 3.670; H 1.385 1.321 3.690; H 1.770 1.996 2.087; H 3.054 1.256 3.083; H 2.408 -0.321 1.280; H 1.968 -0.992 2.845; H -0.757 0.645 3.148; H -1.664 -0.439 2.093; H -1.482 -1.438 4.332; H -0.548 -2.432 3.177; H 0.289 -1.336 4.307", "run_times": ["ωB97X-D3(BJ) relaxations of a neutral species, with its vibrations, and its single points in four functionals and with spin–orbit coupling, and its ions at that structure, its Hartree–Fock orbitals and its dipole in small fields, in PySCF (19 atoms): 516 s on 8 vCPUs (AMD EPYC).", "ωB97X-D3(BJ) single points of a neutral and its cation, with the neutral's Hartree–Fock orbitals and G0W0 levels, in PySCF (19 atoms): 70 s on 4 vCPUs (AMD EPYC)."]}